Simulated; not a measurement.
{"formula": "Y4MgPdZn2", "space_group": "R-3m", "property": "orbital make-up of the electronic states", "method": {"name": "r²SCAN, with Löwdin's projections of the states", "program": "our DFT code", "known_error": "In our tests on 61 crystals, our DFT code and VASP agreed within 0.05 eV on a centre and 1 point on a share nine times in ten, but another choice of orbitals often changes a share by 10 to 60% of itself, and typically moves a centre by 0.1 eV, or by 0.3 for an early metal's d and 0.7 for a metal's p."}, "notes": ["Our DFT code projects the states on free atoms' orbitals, made orthogonal by Löwdin's method, and our own script averages over energy, so counts and shares are approximate.", "A shell's centre is the mean energy of the middle 80% of its filled states, over all its element's atoms, and its marks are the means around their 10% and 90% points. Its count includes its share of the bonds, so a formally empty shell has one too.", "In our tests against measurement (in arXiv:1505.05245 and arXiv:2007.11150), r²SCAN put the d states of Zn and Cd 1.6 to 3.2 eV too high.", "Energies are from the Fermi level, and states are counted down to −12 eV, or −17 for Y 4d and Zn 3d. A shell may have gaps between its marks, so its centre is a mean and needn't be a level. Weight in a distant band can pull a mark far out, and the centre too.", "Densities of states are of both spins, and are converged to about 5%, except beside narrow peaks and in dips. Those at the Fermi level are averaged over about 0.1 eV, so beside a steep edge they take in its tail.", "The rest of the states lies in shells that aren't named, such as most elements' outer s, or in no orbital, as between the atoms. Most metals' empty p shells aren't projected on, so their neighbours' counts and shares take in part of that weight.", "The d shell of Y is wide enough to take in part of the neighbours' states, so its weight in the filled states and at the Fermi level can be too high."], "structure": {"cell": {"a": 5.093, "c": 24.924}, "sites": [["Y", "6c", 0, 0, 0.1306], ["Y", "6c", 0, 0, 0.3832], ["Mg", "3a", 0, 0, 0], ["Pd", "3b", 0, 0, 0.5], ["Zn", "6c", 0, 0, 0.2604]], "relaxed_in": "r²SCAN", "starting_structure": "a calculated one from the Alexandria database"}, "values": {"filled_shells": {"Y 4d": {"electrons_per_atom": 2.4, "centre_eV": -1.69, "lower_mark_eV": -4.1, "upper_mark_eV": -0.3}, "Pd 4d": {"electrons_per_atom": 9.3, "centre_eV": -3.46, "lower_mark_eV": -3.8, "upper_mark_eV": -2.9}, "Zn 3d": {"electrons_per_atom": 9.9, "centre_eV": -7.12, "lower_mark_eV": -7.2, "upper_mark_eV": -7.1}}, "states_at_the_fermi_level_per_eV_per_atom": 0.63, "mean_states_per_eV_per_atom_in_ranges_from_the_fermi_level": {"−1.5 to 0 eV": 0.68, "−0.3 to 0 eV": 0.63, "0 to 0.3 eV": 0.63, "0 to 1.5 eV": 0.73}, "shares_at_the_fermi_level_percent": {"Y 4d": 70, "Pd 4d": 3, "the rest": 27}, "states_at_the_fermi_level_per_eV_per_atom_of_its_element": {"Y 4d": 0.87, "Pd 4d": 0.16, "Zn 3d": 0.011}}, "ground_state": {"method": "r²SCAN", "program": "our DFT code", "energy_above_hull_meV_per_atom": 16, "magnetic_order": "none"}, "notes_on_the_results": {"notes": ["Within 1.5 eV of the Fermi level the density of states, per eV and atom and averaged over about 0.1 eV, is highest (1.05) at +0.80 eV. It stays above half of that from −1.43 to +0.97 eV. Within 1.5 eV of the Fermi level it is lowest (0.35) at +1.05 eV."]}, "run_times": {"this_property": ["Our DFT code, r²SCAN single point with density of states (8 atoms, 8×8×8 k-mesh, 15×15×15 k-mesh for the density of states): 24 s on 16 vCPUs (AMD EPYC)."]}}